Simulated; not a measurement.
{"series": "recombinative desorption, as the cover of the other sites changes (reaction: Br* + H* → HBr(g); crystal: Si; face: (001)-2×1; at neighbouring atoms of two dimers in one row (Si–Br and Ge–H))", "what_changes": "the cover of the other sites", "about": "These values are gathered from the members' own records, and the series may have further members that aren't given here. A pair of members is compared in the methods that have both. The methods disagree on it if two put it in opposite orders, each by more than any stated margin, and it's otherwise too close to tell if one is within that margin. Signs are counted likewise. A percentage is null where the mean size is within the margin. Agreement between methods doesn't show that they're right.", "quantities": [{"quantity": "the largest rise on the whole way from the reactants to the products, any desorption included, in eV", "methods_and_checks": ["Plane-wave PAW DFT on slabs in the DFT code, with no zero-point terms. A learned potential proposed the structures, r²SCAN+rVV10 converged them, and any other method is a single point on those. This sort of step missed our check against measurements. Against 6 measured barriers to the desorption of H₂ from Si, Ge and diamond, and of HCl and HBr from Ge, with zero-point terms added and the lowest of our mechanisms for each, r²SCAN+rVV10 was off by 0.33 eV on average (15% of their mean size), and too high in 4. On the same structures the error was 0.34 eV (15%) in HSE06-D3(BJ), 0.43 eV (19%) in rev-vdW-DF2, 0.49 eV (21%) in RPBE. Of 8 differences over 0.3 eV between those cases, r²SCAN+rVV10 had the right sign in 8, and was off by 0.63 eV (39%) on average. Most of the references rest on desorption peaks with an assumed prefactor, and are uncertain by about 15%. The largest misses, on diamond, are each for one mechanism. RPBE has no dispersion term, so can put a state that dispersion binds, as it does a large adsorbed molecule, far too high. The methods' agreement is therefore also counted without it."], "members": [{"member": "H", "note": "No saddle was found.", "r²SCAN+rVV10": 2.94, "HSE06-D3(BJ)": 3.0, "rev-vdW-DF2": 2.81, "RPBE": 2.44}, {"member": "none", "note": "No saddle was found. Its own record lists a doubt.", "r²SCAN+rVV10": 2.42, "HSE06-D3(BJ)": 2.36, "rev-vdW-DF2": 1.92, "RPBE": 1.55}], "agreement": {"margin": 0.03, "all methods but RPBE": {"on_each_member's_sign": {"agree": 2, "disagree": 0}, "on_each_pair's_order": {"agree": 1, "disagree": 0}}, "all methods": {"on_each_member's_sign": {"agree": 2, "disagree": 0}, "on_each_pair's_order": {"agree": 1, "disagree": 0}}, "HSE06-D3(BJ) against r²SCAN+rVV10": {"on_each_member's_sign": {"agree": 2, "disagree": 0}, "on_each_pair's_order": {"agree": 1, "disagree": 0}, "mean_difference": 0.0, "mean_absolute_difference_as_percent_of_the_mean_size": 2.2, "mean_absolute_difference_in_changes_between_members_as_percent_of_their_mean_size": 23.1}, "rev-vdW-DF2 against r²SCAN+rVV10": {"on_each_member's_sign": {"agree": 2, "disagree": 0}, "on_each_pair's_order": {"agree": 1, "disagree": 0}, "mean_difference": -0.315, "mean_absolute_difference_as_percent_of_the_mean_size": 11.8, "mean_absolute_difference_in_changes_between_members_as_percent_of_their_mean_size": 71.2}, "RPBE against r²SCAN+rVV10": {"on_each_member's_sign": {"agree": 2, "disagree": 0}, "on_each_pair's_order": {"agree": 1, "disagree": 0}, "mean_difference": -0.685, "mean_absolute_difference_as_percent_of_the_mean_size": 25.6, "mean_absolute_difference_in_changes_between_members_as_percent_of_their_mean_size": 71.2}}}, {"quantity": "the reaction energy, in eV", "methods_and_checks": ["Plane-wave PAW DFT on slabs in the DFT code, with no zero-point terms. A learned potential proposed the structures, r²SCAN+rVV10 converged them, and any other method is a single point on those. This sort of step missed our check against measurements. Against 6 measured barriers to the desorption of H₂ from Si, Ge and diamond, and of HCl and HBr from Ge, with zero-point terms added and the lowest of our mechanisms for each, r²SCAN+rVV10 was off by 0.33 eV on average (15% of their mean size), and too high in 4. On the same structures the error was 0.34 eV (15%) in HSE06-D3(BJ), 0.43 eV (19%) in rev-vdW-DF2, 0.49 eV (21%) in RPBE. Of 8 differences over 0.3 eV between those cases, r²SCAN+rVV10 had the right sign in 8, and was off by 0.63 eV (39%) on average. Most of the references rest on desorption peaks with an assumed prefactor, and are uncertain by about 15%. The largest misses, on diamond, are each for one mechanism. RPBE has no dispersion term, so can put a state that dispersion binds, as it does a large adsorbed molecule, far too high. The methods' agreement is therefore also counted without it."], "members": [{"member": "H", "r²SCAN+rVV10": 2.94, "HSE06-D3(BJ)": 3.0, "rev-vdW-DF2": 2.81, "RPBE": 2.44}, {"member": "none", "note": "Its own record lists a doubt.", "r²SCAN+rVV10": 2.42, "HSE06-D3(BJ)": 2.36, "rev-vdW-DF2": 1.92, "RPBE": 1.55}], "agreement": {"margin": 0.03, "all methods but RPBE": {"on_each_member's_sign": {"agree": 2, "disagree": 0}, "on_each_pair's_order": {"agree": 1, "disagree": 0}}, "all methods": {"on_each_member's_sign": {"agree": 2, "disagree": 0}, "on_each_pair's_order": {"agree": 1, "disagree": 0}}, "HSE06-D3(BJ) against r²SCAN+rVV10": {"on_each_member's_sign": {"agree": 2, "disagree": 0}, "on_each_pair's_order": {"agree": 1, "disagree": 0}, "mean_difference": 0.0, "mean_absolute_difference_as_percent_of_the_mean_size": 2.2, "mean_absolute_difference_in_changes_between_members_as_percent_of_their_mean_size": 23.1}, "rev-vdW-DF2 against r²SCAN+rVV10": {"on_each_member's_sign": {"agree": 2, "disagree": 0}, "on_each_pair's_order": {"agree": 1, "disagree": 0}, "mean_difference": -0.315, "mean_absolute_difference_as_percent_of_the_mean_size": 11.8, "mean_absolute_difference_in_changes_between_members_as_percent_of_their_mean_size": 71.2}, "RPBE against r²SCAN+rVV10": {"on_each_member's_sign": {"agree": 2, "disagree": 0}, "on_each_pair's_order": {"agree": 1, "disagree": 0}, "mean_difference": -0.685, "mean_absolute_difference_as_percent_of_the_mean_size": 25.6, "mean_absolute_difference_in_changes_between_members_as_percent_of_their_mean_size": 71.2}}}]}